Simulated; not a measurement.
{"material": "amorphous SiO₂/largely crystalline HfO₂ with an oxide layer of 75% Sr and 25% Ho", "family": "dipole layers between amorphous silica and largely crystalline hafnia", "design": {"dopant": "Sr", "codopant": "Ho", "share": 25}, "added_cations_1e14_per_cm2": {"Ho": 1.81, "Sr": 5.44}, "method": "Learned potentials made this structure. NEP89 quenched the two films, and PET-MAD relaxed them, and then, with every mass set to 25 u, melted the middle of the stack at 5000 K, held it at 3200 K for 4.5 ps, cooled it to 1400 K in 9 ps and then to 100 K, and relaxed it. r²SCAN in our DFT code at 500 eV (PAW, Γ point, dipole correction) then relaxed it for up to 12 steps, towards 0.12 eV/Å. Atoms tagged 0 stayed where the potentials put them, and those tagged 2 moved as one body. The undoped stacks' and crystalline oxides' values were calculated beforehand in our DFT code, with the same PAW files. A threshold shift is the vacuum step of a blank, which is the same stack with a layer of HfO₂, less this stack's. The learned potential is poor for open 4f shells, so it melted Y in place of Ho, and only the DFT relaxation tells the two apart. There Ho is trivalent, with its 4f electrons held in the core, so their levels are left out of the gap.", "check_against_measurements": "This method missed its check: for six elements, differences between mean shifts were 0.32 V off, where 0.25 was allowed and predicting no change gives 0.44. That supports a large change's direction, and not its size. The other quantities are unchecked. No measured shift was compared for Ho. Measured with Sr alone, in other stacks: the most negative of five caps of unknown dose (Kirsch et al., Applied Physics Letters, 2008), whose shifts were 0.25 to 0.6 V in size (Sivasubramani et al., VLSI Symposium 2007).", "limits": "There is no silicon channel, gate metal or fixed charge, and the layer was put at the interface by hand. The potentials have no explicit long-range electrostatics. PET-MAD's energies favour large dipoles more than r²SCAN's do, so it probably exaggerates differences between layers. The slab's free faces can set its gap. The melt's height is fixed by an assumed volume for each oxide, which the added thickness mostly repeats.", "note": "This is one small glass. Its step scatters from glass to glass by 0.6 to 1.2 V, depending on the layer, so only the mean of many is a prediction. A state's shares are as our DFT code divides it among the atoms, and another division would give other shares.", "caution": "Some of these results are doubtful; see the notes after them.", "zero_of_the_shifts": "The blank only adds HfO₂ to HfO₂, which should shift nothing, yet its vacuum step lies 0.26 ± 0.05 V from that of the stack with no layer, for an unknown cause. So the zero of these shifts is unsure by about that much, and those from the blank were mostly more negative than the measured ones.", "threshold_shift_of_all_cells_V": {"mean": -0.954, "standard_error": 0.081, "cells": 128, "mean_from_the_stack_with_no_layer": -0.689}, "r2SCAN": {"vacuum_step_hafnia_less_silica_eV": -0.358, "slab_gap_eV": 4.195, "highest_filled_state_shares": {"O": 0.93, "Si": 0.0, "Hf": 0.02, "Sr": 0.02, "Ho": 0.03}, "lowest_empty_state_shares": {"O": 0.6, "Si": 0.06, "Hf": 0.23, "Sr": 0.1, "Ho": 0.02}, "threshold_shift_V": -1.187, "largest_force_left_eV_per_angstrom": 0.043, "dopants": {"Ho": {"effective_coordination_number": 4.5, "oxygen_bond_angstrom": 2.188, "share_of_its_oxygens_on_Si": 0.44, "share_of_its_oxygens_on_Hf": 0.56}, "Sr": {"effective_coordination_number": 5.01, "oxygen_bond_angstrom": 2.489, "share_of_its_oxygens_on_Si": 0.65, "share_of_its_oxygens_on_Hf": 0.35}}, "Si_O_Si_bridges": 42, "oxygens_on_one_Si": 12, "O_O_bonds": 0}, "structure_from_the_learned_potentials": {"cell_angstrom": [10.5, 10.5, 29.0], "elements": "O Si Si Si O O O Si O O O O O O O Si O O Si Si O O Si O O Si O O Si O Si O Si O Si O O O Si O O O O O Si Si O O O Si O O O O Si O O Si O O O O O Si O Si O Si Si Si O O O O O Hf O Hf O O Hf Hf Hf Hf Hf O O O Hf O O O O Hf O Hf O O O O O O O O O O O O O Hf O Hf Hf O Hf Hf O O O O Hf Hf O O O Hf O O Hf O Hf Hf Hf O O O Hf O O O O Hf O O O O O O Sr Sr Sr O O O Ho Ho O Sr O Sr Sr", "tags": "11101010011010101100010010001110100001111110111101101010100001010011101011112111111121212122222122121222122212212221111121112221112222112212212111111111111111111", "positions_angstrom": [[1.527, 6.824, 10.254], [6.383, 8.344, 10.285], [1.767, 5.501, 11.161], [6.634, 8.382, 7.391], [4.649, 9.426, 15.462], [3.826, 2.789, 8.706], [9.802, 9.534, 14.477], [9.465, 2.589, 8.158], [0.504, 2.255, 7.695], [1.91, 9.332, 14.344], [9.411, 7.024, 10.798], [0.215, 10.23, 7.652], [4.783, 8.45, 10.426], [9.564, 5.928, 5.971], [7.072, 9.261, 11.444], [0.152, 10.073, 6.017], [3.47, 2.752, 11.478], [7.191, 4.066, 11.068], [8.408, 1.641, 5.722], [4.251, 2.934, 7.166], [5.741, 6.997, 7.393], [0.518, 10.441, 12.294], [5.97, 5.375, 7.314], [7.142, 5.053, 6.25], [8.88, 6.196, 13.456], [5.689, 0.572, 5.984], [8.088, 7.968, 6.847], [10.138, 7.206, 8.282], [1.202, 10.028, 10.87], [0.313, 5.214, 11.856], [6.272, 5.159, 10.288], [8.391, 1.663, 7.356], [3.616, 3.626, 10.102], [6.766, 9.087, 8.833], [2.854, 0.858, 6.029], [1.548, 0.157, 5.357], [4.211, 0.313, 5.314], [1.257, 0.882, 9.903], [9.85, 6.534, 12.302], [5.089, 6.637, 16.359], [4.686, 4.796, 10.47], [6.903, 0.4, 13.68], [2.109, 4.327, 10.041], [4.683, 4.481, 6.867], [0.536, 9.244, 13.516], [4.056, 8.98, 11.786], [6.667, 6.724, 10.469], [9.057, 2.459, 9.786], [3.076, 2.492, 6.104], [7.96, 2.604, 11.126], [0.273, 9.072, 10.007], [6.43, 4.784, 8.749], [0.42, 7.735, 12.833], [9.149, 4.119, 7.762], [6.572, 5.927, 16.367], [2.651, 0.53, 7.64], [6.826, 4.772, 15.382], [9.586, 7.378, 6.748], [9.504, 0.503, 5.323], [8.792, 3.213, 5.323], [6.974, 1.133, 5.133], [4.824, 10.389, 12.202], [6.045, 9.573, 6.478], [3.117, 3.578, 12.913], [5.433, 1.809, 7.02], [8.686, 4.574, 6.268], [2.627, 9.469, 11.193], [6.459, 0.116, 12.173], [0.086, 7.494, 9.792], [1.196, 0.878, 8.274], [4.239, 3.476, 14.03], [10.424, 8.464, 5.851], [10.226, 0.168, 18.022], [3.15, 0.315, 18.109], [1.455, 2.75, 20.142], [8.27, 6.896, 18.534], [10.165, 1.343, 22.052], [3.208, 4.097, 19.723], [6.574, 8.031, 18.429], [3.258, 5.511, 18.205], [4.913, 1.493, 18.281], [10.157, 3.894, 19.778], [10.214, 9.369, 19.655], [6.626, 9.499, 19.788], [6.665, 5.122, 23.44], [4.984, 5.278, 19.989], [4.917, 9.074, 23.805], [4.89, 2.772, 20.149], [4.917, 7.706, 22.334], [10.091, 2.759, 18.159], [3.161, 3.872, 21.854], [6.665, 6.59, 22.046], [10.169, 3.871, 21.857], [10.165, 5.12, 23.443], [3.163, 1.342, 22.049], [8.416, 1.428, 18.239], [4.912, 3.825, 23.805], [1.418, 9.071, 23.806], [3.24, 8.084, 18.166], [10.164, 6.59, 22.05], [4.827, 8.021, 20.237], [1.417, 3.824, 23.817], [1.414, 1.013, 23.867], [8.415, 1.017, 23.866], [8.192, 1.36, 16.249], [8.412, 6.269, 23.864], [6.672, 3.869, 21.857], [4.916, 1.015, 23.859], [6.574, 5.491, 18.029], [4.916, 2.456, 22.333], [6.673, 9.119, 21.851], [1.403, 1.439, 18.245], [1.414, 7.705, 22.332], [1.414, 6.267, 23.864], [8.416, 7.708, 22.332], [1.605, 6.834, 18.237], [8.396, 2.722, 20.221], [10.122, 7.702, 18.116], [5.179, 1.537, 16.254], [1.428, 7.983, 20.091], [10.165, 10.368, 23.437], [3.151, 9.469, 19.712], [4.906, 0.075, 19.916], [8.556, 5.203, 19.567], [3.167, 6.591, 22.05], [6.668, 10.371, 23.436], [10.167, 9.12, 21.85], [8.459, 7.998, 20.211], [6.682, 4.052, 19.713], [7.86, 6.958, 16.475], [1.414, 2.458, 22.341], [8.417, 2.46, 22.339], [3.164, 10.367, 23.436], [8.42, 3.825, 23.816], [1.385, 0.013, 19.923], [1.101, 5.227, 19.363], [3.164, 5.12, 23.441], [6.669, 1.342, 22.046], [8.442, 10.49, 19.818], [4.917, 6.267, 23.867], [8.419, 9.074, 23.807], [4.861, 6.776, 18.584], [3.164, 9.119, 21.849], [1.658, 6.538, 16.234], [6.838, 1.414, 11.188], [2.789, 5.154, 12.394], [3.241, 2.868, 18.157], [1.532, 1.829, 16.295], [6.606, 2.835, 14.372], [3.298, 0.833, 14.869], [10.088, 1.421, 14.904], [6.698, 2.717, 18.281], [3.985, 7.904, 12.936], [1.777, 2.894, 13.516], [3.492, 7.81, 15.039], [6.532, 10.287, 15.84], [8.841, 2.548, 12.457], [9.896, 7.225, 15.364], [6.624, 0.158, 18.059], [0.494, 2.671, 11.524], [2.797, 4.079, 16.1]]}, "structure_after_r2SCAN": {"cell_angstrom": [10.5, 10.5, 29.0], "elements": "O Si Si Si O O O Si O O O O O O O Si O O Si Si O O Si O O Si O O Si O Si O Si O Si O O O Si O O O O O Si Si O O O Si O O O O Si O O Si O O O O O Si O Si O Si Si Si O O O O O Hf O Hf O O Hf Hf Hf Hf Hf O O O Hf O O O O Hf O Hf O O O O O O O O O O O O O Hf O Hf Hf O Hf Hf O O O O Hf Hf O O O Hf O O Hf O Hf Hf Hf O O O Hf O O O O Hf O O O O O O Sr Sr Sr O O O Ho Ho O Sr O Sr Sr", "tags": "11101010011010101100010010001110100001111110111101101010100001010011101011112111111121212122222122121222122212212221111121112221112222112212212111111111111111111", "positions_angstrom": [[1.555, 6.874, 10.202], [6.387, 8.373, 10.298], [1.793, 5.55, 11.103], [6.634, 8.382, 7.391], [4.553, 9.701, 15.391], [3.826, 2.789, 8.706], [9.708, 9.654, 14.396], [9.465, 2.589, 8.158], [0.504, 2.255, 7.695], [1.828, 9.574, 14.276], [9.43, 7.067, 10.774], [0.215, 10.23, 7.652], [4.785, 8.456, 10.436], [9.564, 5.928, 5.971], [7.07, 9.301, 11.452], [0.152, 10.073, 6.017], [3.512, 2.804, 11.45], [7.174, 4.096, 11.069], [8.408, 1.641, 5.722], [4.251, 2.934, 7.166], [5.741, 6.997, 7.393], [0.452, 10.518, 12.212], [5.97, 5.375, 7.314], [7.142, 5.053, 6.25], [8.886, 6.173, 13.387], [5.689, 0.572, 5.984], [8.088, 7.968, 6.847], [10.138, 7.206, 8.282], [1.192, 10.078, 10.84], [0.35, 5.278, 11.815], [6.273, 5.193, 10.281], [8.391, 1.663, 7.356], [3.625, 3.665, 10.074], [6.766, 9.087, 8.833], [2.854, 0.858, 6.029], [1.548, 0.157, 5.357], [4.211, 0.313, 5.314], [1.256, 0.933, 9.887], [9.876, 6.578, 12.274], [4.915, 6.907, 16.199], [4.679, 4.855, 10.421], [6.873, 0.53, 13.647], [2.116, 4.358, 9.997], [4.683, 4.481, 6.867], [0.461, 9.372, 13.467], [4.045, 9.059, 11.758], [6.68, 6.752, 10.46], [9.057, 2.489, 9.776], [3.076, 2.492, 6.104], [7.957, 2.641, 11.111], [0.29, 9.109, 9.964], [6.43, 4.784, 8.749], [0.383, 7.832, 12.823], [9.149, 4.119, 7.762], [6.421, 6.262, 16.22], [2.651, 0.53, 7.64], [6.724, 5.06, 15.306], [9.586, 7.378, 6.748], [9.504, 0.503, 5.323], [8.792, 3.213, 5.323], [6.974, 1.133, 5.133], [4.833, 10.457, 12.124], [6.045, 9.573, 6.478], [3.132, 3.665, 12.853], [5.433, 1.809, 7.02], [8.686, 4.574, 6.268], [2.627, 9.55, 11.144], [6.458, 0.184, 12.147], [0.104, 7.532, 9.772], [1.196, 0.878, 8.274], [4.22, 3.626, 13.995], [10.424, 8.464, 5.851], [10.107, 0.589, 17.842], [3.012, 0.733, 17.929], [1.321, 3.19, 19.966], [8.117, 7.333, 18.352], [10.024, 1.809, 21.876], [3.079, 4.522, 19.558], [6.416, 8.486, 18.208], [3.115, 5.936, 18.07], [4.798, 1.902, 18.142], [10.011, 4.342, 19.611], [10.082, 9.802, 19.473], [6.502, 9.913, 19.622], [6.524, 5.588, 23.265], [4.849, 5.718, 19.84], [4.775, 9.54, 23.629], [4.767, 3.21, 19.982], [4.775, 8.172, 22.159], [9.951, 3.193, 18.001], [3.019, 4.338, 21.679], [6.523, 7.056, 21.87], [10.027, 4.338, 21.682], [10.023, 5.587, 23.268], [3.022, 1.809, 21.874], [8.284, 1.862, 18.095], [4.771, 4.291, 23.63], [1.276, 9.537, 23.631], [3.1, 8.495, 17.966], [10.023, 7.057, 21.874], [4.689, 8.462, 20.053], [1.276, 4.29, 23.642], [1.273, 1.48, 23.691], [8.273, 1.483, 23.69], [8.055, 1.705, 16.111], [8.27, 6.735, 23.688], [6.531, 4.336, 21.682], [4.775, 1.481, 23.683], [6.434, 5.915, 17.895], [4.774, 2.922, 22.158], [6.531, 9.585, 21.676], [1.27, 1.883, 18.122], [1.273, 8.172, 22.156], [1.272, 6.734, 23.689], [8.274, 8.174, 22.157], [1.463, 7.245, 18.076], [8.248, 3.17, 20.043], [9.972, 8.091, 17.93], [5.102, 1.807, 16.132], [1.294, 8.42, 19.905], [10.024, 10.834, 23.262], [3.016, 9.891, 19.525], [4.768, 0.501, 19.745], [8.431, 5.648, 19.373], [3.025, 7.058, 21.874], [6.526, 10.837, 23.261], [10.026, 9.586, 21.675], [8.287, 8.446, 20.019], [6.544, 4.48, 19.544], [7.657, 7.355, 16.292], [1.273, 2.925, 22.165], [8.276, 2.926, 22.163], [3.023, 10.833, 23.261], [8.279, 4.292, 23.64], [1.25, 0.445, 19.759], [0.958, 5.654, 19.202], [3.022, 5.586, 23.266], [6.527, 1.808, 21.871], [8.336, 10.932, 19.664], [4.775, 6.734, 23.692], [8.277, 9.54, 23.632], [4.719, 7.191, 18.427], [3.023, 9.585, 21.674], [1.524, 6.86, 16.09], [6.859, 1.44, 11.127], [2.826, 5.236, 12.32], [3.14, 3.29, 17.992], [1.389, 2.267, 16.18], [6.591, 3.057, 14.362], [3.163, 1.106, 14.913], [9.982, 1.564, 14.84], [6.558, 3.156, 18.1], [3.907, 8.018, 12.933], [1.782, 2.987, 13.421], [3.368, 8.098, 14.996], [6.406, 10.546, 15.797], [8.846, 2.604, 12.434], [9.741, 7.361, 15.254], [6.523, 0.595, 17.953], [0.485, 2.722, 11.489], [2.682, 4.476, 15.935]]}, "notes_on_the_results": {"known_limit": "Where our DFT code holds a lanthanide's 4f shell in the core, it uses pslibrary's PAW files with an added f projector. That projector was set by agreement with VASP, so a repeat in VASP isn't wholly independent. "}, "run_times": ["melt and quench of 2 cells with the learned potential PET-MAD, 64 runs (161 atoms): 2,515 to 6,656 s each on 4 vCPUs (AMD EPYC, Intel Xeon).", "r²SCAN relaxation in our DFT code, 128 runs (161 atoms): 128 to 1,848 s each on 16 vCPUs (AMD EPYC, Intel Xeon).", "HSE06 single point in our DFT code, 4 runs (161 atoms): 502 to 836 s each on 16 vCPUs (AMD EPYC, Intel Xeon)."]}